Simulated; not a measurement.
{"formula": "VCoSn", "space_group": "F-43m", "property": "second-order optical susceptibility", "method": {"name": "r²SCAN perturbation theory to third order, for the electrons at low frequency with the ions held", "program": "The DFT code, with our own scripts for the figures over directions", "known_error": "In our tests on CdTe, ZnGeP₂, GaAs and ZnO, whose gaps in r²SCAN are under 1.5 eV, the largest entries were 1.2, 1.2, 1.35 and 3.2 times those measured with infrared light (ZnO's by Zu et al., arXiv:2304.14532), and a smaller entry was far rougher."}, "notes": ["The response has local fields but no excitons, and keeps r²SCAN's own gap, which is about 0.9 eV on its k-mesh, though a mesh can miss the band edges.", "d is half of χ⁽²⁾, in Voigt's notation with x, y and z along a, b and c. Symmetry, and Kleinman's at low frequency, gives the entries that aren't listed, and all change sign in the inverted crystal.", "A powder's d is Kurtz and Perry's root mean square over orientations, which ignores phase matching. The largest d is a size, without its sign.", "A direction in square brackets is a lattice vector's.", "The values leave out spin–orbit coupling.", "The remaining notes are on the crystal's structure and ground state.", "r²SCAN puts the magnetic metals Cr, Fe and Co too low in energy beside many of their compounds, so one that has been made can seem unstable, most of all where that element is among its competing phases.", "In an intermetallic compound, boride, carbide or silicide of a transition metal, the gap in r²SCAN can be too wide as well as too narrow."], "structure": {"cell": {"a": 5.762}, "sites": [["V", "4a", 0, 0, 0], ["Co", "4c", 0.25, 0.25, 0.25], ["Sn", "4b", 0.5, 0.5, 0.5]], "relaxed_in": "r²SCAN", "starting_structure": "a calculated one from the Alexandria database"}, "values": {"powder_d_pm_per_V": 181, "largest_d_with_pump_and_harmonic_polarised_alike_pm_per_V": 248, "light_polarised_for_that_d": "along [111]", "d_pm_per_V": {"d14": 215}, "refractive_index": 5.247, "miller_ratio_pm_per_V": 0.01}, "ground_state": {"method": "r²SCAN", "program": "dft", "energy_above_hull_meV_per_atom": 11, "magnetic_order": "none"}, "notes_on_the_results": {"notes": ["Miller's ratio is the powder's d over the cube of the mean linear susceptibility. The run bounds its own numerical error at 0.43 pm/V in an entry of d."]}, "run_times": {"this_property": ["r²SCAN DFPT Raman tensors and χ⁽²⁾ with their ground state (3 atoms, 6×6×6 k-mesh, 9×9×9 k-mesh for the density and further k-points of its own for the field's response): 12 s on 16 vCPUs (AMD EPYC)."]}}